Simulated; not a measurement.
{"formula": "Gd", "space_group": "Fm-3m", "property": "Bader charges", "method": {"name": "r²SCAN, with Bader's analysis of the density", "program": "our DFT code", "known_error": "In our tests on over 100 crystals, our DFT code's and VASP's mean charges of an element differed by 0.01 e in the median, and by about 0.3 e at most, in perchlorates, where our DFT code's match a calculation with all the electrons."}, "notes": ["A Bader charge is not an oxidation state: in a salt it's usually smaller, and in an alloy it also counts how the atoms share the space.", "Our own script averages the atoms' charges, and gives any maximum of the density on a bond between two like atoms of a non-metal or metalloid to those atoms.", "Electrons between the atoms, as in an electride, count as an atom's unless the density has a maximum there.", "The remaining notes are on the crystal's structure and ground state.", "r²SCAN can choose the wrong magnetic order in a metal."], "caution": "The crystal's structure or ground state is in some doubt; see the notes after the results.", "values": {"mean_charges_e": {"Gd": 0.0}, "mean_basin_volumes_Å3": {"Gd": 34.8}}, "structure": {"cell": {"a": 5.184}, "sites": [["Gd", "4a", 0, 0, 0]], "relaxed_in": "r²SCAN", "starting_structure": "a calculated one from the Materials Project"}, "ground_state": {"method": "r²SCAN", "program": "our DFT code", "energy_above_hull_meV_per_atom": 64, "magnetic_order": "antiferromagnetic"}, "notes_on_the_results": {"notes": ["The remaining notes are on the crystal's structure and ground state.", "Another structure of this formula, a measured one (COD 9010991) in space group P6_3/mmc, lies 64 meV per atom below the crystal.", "In its magnetic order, a distortion strains the crystal by up to 0.5% and shifts atoms by up to 0.08 Å, which is averaged out in the structure that is given."]}, "run_times": {"this_property": ["Our DFT code, r²SCAN single point with Bader charges (4 atoms, 2,000 k-points, spin-polarised): 51 s on 16 vCPUs (AMD EPYC)."]}}